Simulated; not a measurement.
{"what": "the W 4f, Al 2p and O 1s XPS lines at a defect", "defect": "H in place of O", "place": "1.5 Å from the electrode's outer plane at interface 1", "stack": "amorphous Al₂O₃ between W(110) electrodes with 6.2 more O per nm²", "series": ["XPS lines: Impurities in place of O at interface 1, in a stack of amorphous Al₂O₃ between W(110) electrodes with 6.2 more O per nm², by the element", "XPS lines: H in place of O at the interface, for amorphous Al₂O₃ between electrodes, by the electrode"], "model": "The clean cell has 259 atoms and an area of 114 Å², with sides of 10.4 and 11.0 Å. It repeats the electrode and the oxide with no vacuum, so it's a shorted capacitor with two interfaces, whose outer planes of metal are 19.1 Å apart. The electrode is 5 atomic planes of bcc W(110). It has r²SCAN's lattice. The oxide has 7 O atoms beyond its formula for each interface. So thin a glass lies partly in layers along the electrodes. The learned potential PET-MAD melted the oxide and cooled it over 19 ps to its bulk's density, with springs that kept the electrode whole and the layers from mixing. r²SCAN took the lowest of 3 such stacks, tried 14 local disturbances on it (none of the last round lowered it by over 0.06 eV), and relaxed its atoms and period. It is one model, and a real interface has many structures. A barrier comes from a straight line through the oxide's inner potentials, extended towards the metal, though in a glass they can bend. ", "method": "XPS binding energies by ΔSCF in VASP 6.6.1, with plane waves to 420 eV and PAW potentials, in the meta-GGA r²SCAN, the meta-GGA LAK and the GGA PBEsol, each self-consistent. A binding energy is the total energy with one core electron taken from one atom, less the ground state's, with the atoms held. The valence electrons relax about the hole. The hole is spherical and has no spin, and the other core electrons are frozen, so there are no multiplets, spin–orbit splittings, satellites or widths. The structures were relaxed beforehand in our DFT code's r²SCAN. The runs have the one k-point (¼, ¼, 0), 0.2 eV of Gaussian smearing and no spin. The electron goes to the Fermi level, so the cell stays neutral. The hole's periodic images are removed by this study's own model of a Gaussian charge between grounded plates, with the oxide's calculated optical permittivity. The metal's electrons screen the hole, partly on its own atom, whose gain is counted in the bands within about 1 eV of the Fermi level. Holes are made only in the metal and within about 5.5 Å of it, since in so small a cell a further one and its images can pull the oxide's conduction band down to the Fermi level. The defect has the lowest form that a search found near its site, from starts that were built by rule or proposed by learned potentials. It's named as it was built, and its bonds show what it became. Only a few of the added and near atoms have a hole. Most near ones were picked for a bond to an added atom or for the largest change of their potential in our DFT code, so they aren't typical. The Fermi level sets its charge. Its own images are removed by that model too, with the static permittivity and a charge that is fitted to the far atoms' levels. The PAW files are Al_GW, H, O and W_sv_GW. Where mixing didn't settle, a run went on by direct minimisation, and any error from FEXCP is that first try's.", "known_errors": "Against measurements, this study's HSE06 values (r²SCAN's at metals) were off on average by 0.32 eV (28.4%) in 55 shifts of atoms at interfaces or defects (with the right sign in 50 of the 51 of 0.3 eV or more), 0.33 eV (12.1%) in 16 shifts between layers (with the right sign in 16 of the 16 of 0.3 eV or more) and 0.42 eV (42% of a typical shift of 1 eV) in 38 lines counted from another element's or from a metal's Fermi level. Our marks are 25% with nine right signs in ten for each of the first two groups, and 0.5 eV for the third. By those, the first misses. Without GeO₂'s values, whose miss led us to change Ge's PAW file, the first group was 0.29 eV (26.6%) off, and the first misses. 49 more measured values have no calculated one. A measured peak's assignment to a bonding is itself often inferred, and some were measured on another shell, as Ga's and Ge's 3d. Of the shifts in the first two groups, W's 3 were 0.08 eV (22%) off, too small; O's 12 were 0.50 eV (32.1%) off. As a test of the frozen core, HSE06's shifts between gas molecules were set against all-electron ΔSCF in PySCF: W 4f was, in one shift, 0.20 eV (5%) too large; Al 2p was, on average over 2 shifts, 0.15 eV (12%) off; O 1s was, on average over 15 shifts, 0.02 eV (1%) off. The oxide's binding energies include this model's interface dipole, and are probably too high: against 18 measurements, such stacks' barriers for electrons in our DFT code's HSE06 were 0.8 eV off on average (25%) with oxidised interfaces and 1.3 eV (42%) with stoichiometric ones, mostly too low. In r²SCAN, in two stacks on Ru, a 4 × 4 mesh of k-points lowered the metal's line by 0.12 to 0.13 eV, which can be most of a metal atom's shift, and six of the oxide's by up to 0.06 eV (6% of a shift of 1 eV). In four stacks, twice the area moved eight of the oxide's lines by −0.07 to +0.12 eV. It raised most those whose hole draws part of an electron into the oxide, as happens where the barrier is low. ", "notes": ["With the defect, O246 lies 1.6 Å from its own site in the clean stack; H260 lies 1.8 Å from the site of O244, on which it was put; 4 bonds beyond the defect's own atoms have formed or broken, so the changes include a rearrangement of the stack."], "conventions": "A shift is positive where the binding energy is higher, and counts from a layer's mean line in the clean stack: W 4f from that of the electrode and Al 2p and O 1s from that of the amorphous Al₂O₃. A mean line is that of the layer's regular inner atoms, with their mean initial state and the mean screening of up to three of them. In the oxide they are those 3 to 5.5 Å from the metal, which screens them more than it would a thick film, and so unevenly that this zero is uncertain by a few tenths of an eV. A shift's initial-state part is that of the core's Kohn–Sham level in the ground state, and its final-state part is the rest, which comes from how the hole is screened. Each binding energy is calculated as a difference from the same line in a gas, and put on an absolute scale by the measured W 4f₇/₂ at 37.92 eV in W(CO)₆ (as given in Chen, Lawrence Berkeley Laboratory preprint LBL-11443, 1980), Al 2p at 79.33 eV in Al(C₅H₇O₂)₃ (as given in Schaaf, Lawrence Berkeley Laboratory preprint LBL-4176, 1975, on an old scale that is probably about 0.2 eV low) and O 1s at 539.9 eV in H₂O (as given in Huang, J. Chem. Theory Comput., 20, 7990, 2024). A shift uses no measured value. Bader charges are our DFT code's, in r²SCAN, without the hole. Atoms keep their numbers in the clean stack. A depth counts from the plane that divides two layers, which an interface's own atoms can lie on either side of. Added atoms follow the last. A change is an atom's binding energy with the defect, less its own in the clean stack. Places in Å count from the defect's centre, with z across the layers.", "mean_lines_of_the_clean_stack": [{"line": "W 4f", "layer": "electrode", "inner_atoms": 16, "of_which_a_hole_counts_in_the_mean": 1, "shift_eV": "the zero", "W 4f₇/₂ binding energy from the Fermi level, eV": {"r²SCAN": 31.12, "LAK": 31.19, "PBEsol": 31.16}, "standard_deviation_of_their_initial_state_shifts_in_PBEsol_eV": 0.02}, {"line": "Al 2p", "layer": "amorphous Al₂O₃", "inner_atoms": 24, "of_which_a_hole_counts_in_the_mean": 3, "shift_eV": "the zero", "Al 2p binding energy from the Fermi level, eV": {"r²SCAN": 75.48, "LAK": 75.54, "PBEsol": 75.42}, "standard_deviation_of_their_initial_state_shifts_in_PBEsol_eV": 0.29, "part of the line that is screening by the other layers, in the continuum model, eV": -0.61}, {"line": "O 1s", "layer": "amorphous Al₂O₃", "inner_atoms": 35, "of_which_a_hole_counts_in_the_mean": 3, "shift_eV": "the zero", "O 1s binding energy from the Fermi level, eV": {"r²SCAN": 532.08, "LAK": 532.12, "PBEsol": 532.11}, "standard_deviation_of_their_initial_state_shifts_in_PBEsol_eV": 0.33, "part of the line that is screening by the other layers, in the continuum model, eV": -0.52}], "the_same_atoms_in_the_clean_stack": [{"atom": "W72", "place": "in the electrode's outer plane at interface 1", "bonds_angstrom": {"O244": 2.118, "W55": 2.58, "W73": 2.615, "W79": 2.644, "W76": 2.665, "W60": 2.699, "W68": 2.833, "W56": 3.085, "W59": 3.094, "W77": 3.176}, "bader_charge": 0.29, "W 4f shift, eV": {"r²SCAN": -0.11, "LAK": -0.13, "PBEsol": -0.1}, "parts_of_PBEsol's_shift_eV": {"initial_state": 0.01, "final_state": -0.11}, "W 4f₇/₂ binding energy from the Fermi level, eV": {"r²SCAN": 31.01, "LAK": 31.06, "PBEsol": 31.06}}, {"atom": "Al141", "place": "3.0 Å into the amorphous Al₂O₃ from the electrode's outer plane at interface 1", "bonds_angstrom": {"O121": 1.719, "O99": 1.736, "O191": 1.762, "O244": 1.788}, "bader_charge": 2.58, "Al 2p shift, eV": {"r²SCAN": -0.5, "LAK": -0.51, "PBEsol": -0.44}, "parts_of_PBEsol's_shift_eV": {"initial_state": -0.46, "final_state": 0.02}, "Al 2p binding energy from the Fermi level, eV": {"r²SCAN": 74.97, "LAK": 75.04, "PBEsol": 74.98}, "its_gain_of_electrons_with_the_hole_in_r²SCAN": 0.01}, {"atom": "O246", "place": "1.7 Å into the amorphous Al₂O₃ from the electrode's outer plane at interface 1", "bonds_angstrom": {"Al91": 1.799, "W75": 2.036, "W74": 2.049}, "bond_angles_degrees": [85, 108, 139], "bader_charge": -1.37, "O 1s shift, eV": {"r²SCAN": -1.35, "LAK": -1.45, "PBEsol": -1.13}, "parts_of_PBEsol's_shift_eV": {"initial_state": 0.2, "final_state": -1.33}, "O 1s binding energy from the Fermi level, eV": {"r²SCAN": 530.73, "LAK": 530.67, "PBEsol": 530.98}, "its_gain_of_electrons_with_the_hole_in_r²SCAN": -0.01}], "with_the_defect": [{"place": "1.5 Å into the amorphous Al₂O₃ from the electrode's outer plane at interface 1", "new_bonds_angstrom": {"W72–H260": 1.76, "W79–O246": 2.14, "Al141–O246": 1.88, "Al141–H260": 1.8}, "broken_bonds_angstrom": {"W69–O220": 3.01, "W74–O246": 3.16}, "atoms_with_a_hole": [{"atom": "W72", "which": "bonded to the added H", "place": "in the electrode's outer plane at interface 1", "bonds_angstrom": {"H260": 1.764, "W55": 2.615, "W79": 2.639, "W76": 2.642, "W60": 2.648, "W73": 2.665, "W68": 2.768, "W56": 3.074, "W59": 3.084, "W75": 3.084, "W77": 3.207}, "bader_charge": 0.23, "W 4f shift, eV": {"r²SCAN": -0.62, "LAK": -0.66, "PBEsol": -0.56}, "parts_of_PBEsol's_shift_eV": {"initial_state": -0.5, "final_state": -0.06}, "W 4f₇/₂ binding energy from the Fermi level, eV": {"r²SCAN": 30.5, "LAK": 30.53, "PBEsol": 30.59}, "change_eV": {"r²SCAN": -0.51, "LAK": -0.53, "PBEsol": -0.46}, "parts_of_PBEsol's_change_eV": {"initial_state": -0.52, "final_state": 0.06}}, {"atom": "Al141", "which": "bonded to the added H", "place": "2.8 Å into the amorphous Al₂O₃ from the electrode's outer plane at interface 1", "bonds_angstrom": {"O121": 1.753, "O99": 1.792, "H260": 1.796, "O191": 1.862, "O246": 1.883}, "bader_charge": 2.57, "Al 2p shift, eV": {"r²SCAN": -0.75, "LAK": -0.78, "PBEsol": -0.68}, "parts_of_PBEsol's_shift_eV": {"initial_state": -0.44, "final_state": -0.24}, "Al 2p binding energy from the Fermi level, eV": {"r²SCAN": 74.73, "LAK": 74.76, "PBEsol": 74.74}, "its_gain_of_electrons_with_the_hole_in_r²SCAN": 0.06, "change_eV": {"r²SCAN": -0.25, "LAK": -0.28, "PBEsol": -0.25}, "parts_of_PBEsol's_change_eV": {"initial_state": 0.01, "final_state": -0.26}}, {"atom": "O246", "which": "2.8 Å from the defect's centre", "place": "1.7 Å into the amorphous Al₂O₃ from the electrode's outer plane at interface 1", "bonds_angstrom": {"Al91": 1.837, "Al141": 1.883, "W79": 2.138, "W75": 2.229}, "bader_charge": -1.55, "O 1s shift, eV": {"r²SCAN": -0.61, "LAK": -0.7, "PBEsol": -0.46}, "parts_of_PBEsol's_shift_eV": {"initial_state": 0.72, "final_state": -1.18}, "O 1s binding energy from the Fermi level, eV": {"r²SCAN": 531.47, "LAK": 531.42, "PBEsol": 531.64}, "its_gain_of_electrons_with_the_hole_in_r²SCAN": -0.01, "change_eV": {"r²SCAN": 0.74, "LAK": 0.75, "PBEsol": 0.67}, "parts_of_PBEsol's_change_eV": {"initial_state": 0.52, "final_state": 0.15}}], "near_atoms_angstrom": {"H260": [0.0, 0.0, 0.0], "W72": [0.25, -0.32, -1.72], "Al141": [1.25, 0.24, 1.27], "O99": [0.12, 1.54, 1.77], "O121": [0.84, -1.4, 1.76], "Al153": [-1.59, 1.53, 1.45], "O225": [-1.74, 2.04, -0.22], "O246": [2.75, 0.22, 0.14], "O248": [-0.76, -2.73, -0.03], "W73": [-2.32, 0.38, -1.64], "O226": [-2.28, -0.06, 1.76], "W68": [0.04, 2.43, -1.55], "Al167": [-0.61, -2.47, 1.76], "O251": [1.57, 2.9, -0.01], "W76": [0.48, -2.95, -1.53], "W79": [2.8, -1.01, -1.6], "Al219": [-3.24, -0.95, 0.55]}, "PBEsol's initial-state changes of the near atoms' lines, with no hole, eV": {"W72 4f": -0.52, "Al141 2p": 0.01, "O99 1s": -0.26, "O121 1s": -0.33, "Al153 2p": 0.05, "O225 1s": -0.04, "O246 1s": 0.52, "O248 1s": 0.04, "W73 4f": 0.09, "O226 1s": -0.04, "W68 4f": 0.04, "Al167 2p": -0.09, "O251 1s": -0.05, "W76 4f": 0.11, "W79 4f": 0.16, "Al219 2p": 0.22}}], "agreement_of_the_functionals_on_the_changes": {"margin": 0.1, "all methods": {"on_each_atom's_sign": {"agree": 3, "disagree": 0}, "on_each_pair's_order": {"agree": 3, "disagree": 0}}, "LAK against r²SCAN": {"on_each_atom's_sign": {"agree": 3, "disagree": 0}, "on_each_pair's_order": {"agree": 3, "disagree": 0}, "mean_difference": -0.0133, "mean_absolute_difference_as_percent_of_the_mean_size": 4.0, "mean_absolute_difference_in_changes_between_atoms_as_percent_of_their_mean_size": 3.2}, "PBEsol against r²SCAN": {"on_each_atom's_sign": {"agree": 3, "disagree": 0}, "on_each_pair's_order": {"agree": 3, "disagree": 0}, "mean_difference": -0.00667, "mean_absolute_difference_as_percent_of_the_mean_size": 8.0, "mean_absolute_difference_in_changes_between_atoms_as_percent_of_their_mean_size": 9.6}}, "median minutes for one hole on 32 CPUs, with each functional starting from the last one's orbitals": {"PBEsol": 11.7, "r²SCAN": 6.2, "LAK": 11.1}, "run_times": ["single points of the ground state in VASP, in PBEsol, then r²SCAN, then LAK, 2 runs (259 atoms): 1,878 to 1,921 s each on 32 vCPUs (AMD EPYC, Intel Xeon).", "single points with a core hole in VASP, in PBEsol, then r²SCAN, then LAK, 13 runs (259 atoms): 983 to 3,205 s each on 32 vCPUs (AMD EPYC, Intel Xeon)."]}